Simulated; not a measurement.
{"formula": "Rb2BaZn2O4", "space_group": "C2/m", "property": "band gap", "method": {"name": "HSE06, without phonons or spin–orbit coupling, but for the values that name the coupling", "program": "dft", "known_error": "In our tests on 31 oxides and halides of Zn, Cd, Ga, In, Ge, Sn or Sb, HSE06's gap was nearly always narrower than the measured one, by 0.55 eV on average."}, "notes": ["Coordinates of k are in the reciprocal axes of the conventional cell."], "values": {"band_gap_eV": 3.27, "gap_type": "indirect", "valence_top_at": "zone-boundary point k = (0.5, 0.5, 0)", "conduction_bottom_at": "Γ", "least_direct_gap_eV": 3.47, "least_direct_gap_at": "Γ", "band_gap_with_spin_orbit_eV": 3.26}, "structure": {"cell": {"a": 12.771, "b": 3.766, "c": 9.623, "beta": 132.02}, "sites": [["Rb", "4i", 0.1572, 0, 0.7603], ["Ba", "2a", 0, 0, 0], ["Zn", "4i", 0.357, 0, 0.6286], ["O", "4i", 0.2316, 0, 0.3623], ["O", "4i", 0.4525, 0, 0.1482]], "relaxed_in": "r²SCAN", "starting_structure": "a calculated one from the Alexandria database"}, "ground_state": {"method": "r²SCAN", "program": "dft", "energy_above_hull_meV_per_atom": 41, "band_gap_eV": 2.29, "magnetic_order": "none"}, "notes_on_the_results": {"notes": ["The gap with spin–orbit coupling is HSE06's, less the 0.01 eV that the coupling takes from the gap in r²SCAN on this structure."]}, "run_times": {"this_property": ["HSE06 single point with band energies (9 atoms, 60 k-points, bands at 4 k-points): 13 s on 16 vCPUs (Intel Xeon).", "r²SCAN+SOC single point with band energies (9 atoms, 48 k-points, with a search for the band edges over many further k-points): 9 s on 16 vCPUs (Intel Xeon).", "Together these used 5.9 vCPU-minutes.", "Of these, the runs added for a study of the band edges with spin–orbit coupling (methods run: r²SCAN+SOC) used 2.4 vCPU-minutes.", "A calculation may also rest on runs that weren't added for it."]}}